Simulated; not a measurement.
{"formula": "Li2Ba2SbP", "space_group": "P-6m2", "property": "orbital make-up of the electronic states", "method": {"name": "r²SCAN+rVV10, with Löwdin's projections of the states", "program": "our DFT code", "known_error": "In our tests on 61 crystals, our DFT code and VASP agreed within 0.05 eV on a centre and 1 point on a share nine times in ten, but another choice of orbitals often changes a share by 10 to 60% of itself, and typically moves a centre by 0.1 eV, or by 0.3 for an early metal's d and 0.7 for a metal's p."}, "notes": ["Our DFT code projects the states on free atoms' orbitals, made orthogonal by Löwdin's method, and our own script averages over energy, so counts and shares are approximate.", "A shell's centre is the mean energy of the middle 80% of its filled states, over all its element's atoms, and its marks are the means around their 10% and 90% points. Its count includes its share of the bonds, so a formally empty shell has one too.", "Energies are from the valence-band top, and states are counted down to −17 eV. A shell may have gaps between its marks, so its centre is a mean and needn't be a level. Weight in a distant band can pull a mark far out, and the centre too.", "The shares of the highest filled and the lowest empty state are means over any states that are degenerate with them. Those within 0.3 eV can differ, since a flatter band nearby can outweigh that state.", "The rest of the states lies in shells that aren't named, such as most elements' outer s, or in no orbital, as between the atoms. Most metals' empty p shells aren't projected on, so their neighbours' counts and shares take in part of that weight.", "The empty d shell of Ba is projected on for the shares, and not for the counts.", "The d shell of Ba is wide enough to take in part of the neighbours' states, so its weight in the filled states can be too high.", "These states are calculated without spin–orbit coupling, which would split Ba 5p and Sb 5p.", "The remaining notes are on the crystal's structure and ground state.", "Without spin–orbit coupling, a narrow gap in r²SCAN+rVV10 of a compound of Sb, Te, Hg or Tl can be too wide as well as too narrow.", "With spin–orbit coupling a gap in r²SCAN+rVV10 is usually too narrow, so it needn't be nearer the real one than the gap without."], "values": {"filled_shells": {"Ba 5p": {"electrons_per_atom": 6.0, "centre_eV": -13.3, "lower_mark_eV": -13.5, "upper_mark_eV": -13.0}, "Sb 5s": {"electrons_per_atom": 1.7, "centre_eV": -8.03, "lower_mark_eV": -8.2, "upper_mark_eV": -7.8}, "Sb 5p": {"electrons_per_atom": 5.0, "centre_eV": -1.18, "lower_mark_eV": -2.2, "upper_mark_eV": -0.6}, "P 3p": {"electrons_per_atom": 4.9, "centre_eV": -1.36, "lower_mark_eV": -2.2, "upper_mark_eV": -0.8}}, "shares_within_0.3_eV_of_the_valence_band_top_percent": {"Sb 5p": 68, "P 3p": 16, "Ba 5d": 12, "the rest": 4}, "shares_within_0.3_eV_of_the_conduction_band_bottom_percent": {"Ba 5d": 86, "P 3p": 3, "Sb 5p": 2, "the rest": 9}, "shares_of_the_highest_filled_state_percent": {"Sb 5p": 72, "P 3p": 21, "Ba 5d": 3, "the rest": 4}, "shares_of_the_lowest_empty_state_percent": {"Ba 5d": 88, "P 3p": 2, "the rest": 10}}, "structure": {"cell": {"a": 4.709, "c": 8.895}, "sites": [["Li", "1a", 0, 0, 0], ["Li", "1d", "1/3", "2/3", 0.5], ["Ba", "2i", "2/3", "1/3", 0.2367], ["Sb", "1b", 0, 0, 0.5], ["P", "1c", "1/3", "2/3", 0]], "relaxed_in": "r²SCAN+rVV10", "starting_structure": "a calculated one from the Open Quantum Materials Database"}, "ground_state": {"method": "r²SCAN+rVV10", "program": "our DFT code", "energy_above_hull_meV_per_atom": 27, "magnetic_order": "none"}, "notes_on_the_results": {"notes": ["The highest energy at which Ba 5p holds most of the states is −13.09 eV, and the next band begins 4.10 eV above that."]}, "run_times": {"this_property": ["Our DFT code, r²SCAN+rVV10 single point with density of states, 2 runs (6 atoms, 108 k-points, 1,372-point k-mesh for the density of states): 12 to 15 s each on 16 vCPUs (Intel Xeon).", "Of these, the runs added for the analysis of the shells (methods run: r²SCAN+rVV10) used 4.0 vCPU-minutes.", "Of these, the runs added for the analysis of the band edges (methods run: r²SCAN+rVV10) used 3.2 vCPU-minutes.", "A calculation may also rest on runs that weren't added for it."]}}